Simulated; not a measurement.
{"series": "Core levels after adsorption of single atoms on bare Ir(111)", "what_changes": "the element", "about": "These values are gathered from the members' own records, and the series may have further members that aren't given here. A pair of members is compared in the methods that have both. The methods disagree on it if two put it in opposite orders, each by more than any stated margin, and it's otherwise too close to tell if one is within that margin. Signs are counted likewise. A percentage is null where the mean size is within the margin. Agreement between methods doesn't show that they're right.", "quantities": [{"quantity": "shift from the substrate's own line, of a surface atom that the species has changed, in eV", "methods_and_checks": ["Plane-wave PAW DFT in VASP 6.6.1, as the difference of total energies with and without a core hole, corrected on a surface for the hole's periodic images. Each functional takes the same structure, which r²SCAN+rVV10 in our DFT code relaxed, mostly from a learned potential's proposal. Each element's binding energies are tied to one measured line, so the functionals' agreement on their size shows little, and it's their changes between members that test them. The runs have a frozen core, and on our test molecules r²SCAN's 2p shifts of Al, Si, P and S were on average 6 to 7% larger than all-electron PySCF's, by up to 0.6 eV, and some metals' were off by as large a share or more. A small shift whose initial- and final-state parts nearly cancel can be off by a larger one. A member with unlike atoms of an element gives the sort that its note names. Unless the quantity names an element, that atom can be of another element from one member to the next, as the one that binds comes first. Outside metals each face has its own zero, its vacuum level, so a change of binding energy between faces includes that of their potentials, and spectra wouldn't show it as it stands. Members can differ in their site and coverage, and their own records have the known errors."], "members": [{"member": "H", "note": "4f7/2 of surface Ir bonded to H and 9 Ir", "r²SCAN": -0.26, "RPBE": -0.27, "PBEsol": -0.29}, {"member": "N", "note": "4f7/2 of surface Ir bonded to 9 Ir, and to N of the species", "r²SCAN": -0.05, "RPBE": -0.06, "PBEsol": -0.06}, {"member": "O", "note": "4f7/2 of surface Ir bonded to 9 Ir, and to O of the species", "r²SCAN": -0.21, "RPBE": -0.21, "PBEsol": -0.2}, {"member": "F", "note": "4f7/2 of surface Ir bonded to 9 Ir, and to F of the species; its sort is unchecked against measurements", "r²SCAN": 0.13, "RPBE": 0.12, "PBEsol": 0.14}, {"member": "S", "note": "4f7/2 of surface Ir bonded to 9 Ir, and to S of the species", "r²SCAN": -0.25, "RPBE": -0.25, "PBEsol": -0.25}, {"member": "Cl", "note": "4f7/2 of surface Ir bonded to 9 Ir, and to Cl of the species", "r²SCAN": -0.36, "RPBE": -0.36, "PBEsol": -0.34}, {"member": "Br", "note": "4f7/2 of surface Ir bonded to 9 Ir, and to Br of the species", "r²SCAN": -0.36, "RPBE": -0.35, "PBEsol": -0.34}], "agreement": {"margin": 0.1, "all methods": {"on_each_member's_sign": {"agree": 6, "disagree": 0, "too_close_to_tell": 1}, "on_each_pair's_order": {"agree": 13, "disagree": 0, "too_close_to_tell": 8}}, "RPBE against r²SCAN": {"on_each_member's_sign": {"agree": 6, "disagree": 0, "too_close_to_tell": 1}, "on_each_pair's_order": {"agree": 14, "disagree": 0, "too_close_to_tell": 7}, "mean_difference": -0.00286, "mean_absolute_difference_as_percent_of_the_mean_size": 2.5, "mean_absolute_difference_in_changes_between_members_as_percent_of_their_mean_size": 4.2}, "PBEsol against r²SCAN": {"on_each_member's_sign": {"agree": 6, "disagree": 0, "too_close_to_tell": 1}, "on_each_pair's_order": {"agree": 13, "disagree": 0, "too_close_to_tell": 8}, "mean_difference": 0.00286, "mean_absolute_difference_as_percent_of_the_mean_size": 6.2, "mean_absolute_difference_in_changes_between_members_as_percent_of_their_mean_size": 10.3}}}]}